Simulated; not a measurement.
{"formula": "Sc4SeS5", "space_group": "C2/m", "property": "Seebeck coefficient against doping and temperature", "of": {"carriers": "electrons"}, "method": {"name": "Boltzmann equation at a constant relaxation time, on HSE06's bands with spin–orbit coupling, as our own script fitted them to its levels and r²SCAN's", "program": "The DFT code and BoltzTraP2 26.3.1", "known_error": "In our tests on 16 doped crystals with gaps under 1 eV in r²SCAN, it missed 66 measured coefficients by 20 μV/K in the median, and nine in ten by under 70."}, "notes": ["BoltzTraP2 interpolated the bands from 266 k-points that symmetry leaves distinct, and misses further points near the edges by about 1 meV.", "Each mass is that of one parabolic band with as many electrons and the same conductivity or Seebeck coefficient. Those are of the electrons alone, and count the undoped crystal's own among them.", "While one sign of carrier conducts, the coefficient depends on how the relaxation time changes with energy, and not on its length. The second set of values has scattering in proportion to the density of states, which in doped crystals missed measurements by more, nearly always falling short, and sometimes had the wrong sign.", "The highest power factor is sought among the dopings of 10¹⁷ to 10²¹ per cm³ that give the coefficient the carriers' own sign, and leave the Fermi level within 0.5 eV of the gap.", "Doping only moves the Fermi level in the static crystal's bands, which is crude at 10²¹ per cm³. Phonon drag and polarons are left out, and whether the crystal can be so doped or so heated isn't calculated."], "caution": "Some of these results are doubtful; see the notes after them.", "structure": {"cell": {"a": 16.132, "b": 3.732, "c": 7.65, "beta": 105.49}, "sites": [["Sc", "4i", 0.1809, 0, 0.1175], ["Sc", "4i", 0.495, 0, 0.7297], ["Se", "2a", 0, 0, 0], ["S", "2c", 0, 0, 0.5], ["S", "4i", 0.3386, 0, 0.1343], ["S", "4i", 0.3379, 0, 0.674]], "relaxed_in": "r²SCAN", "starting_structure": "a calculated one from the Alexandria database"}, "values": {"net_doping_per_cm3": [1e+18, 1e+19, 1e+20, 1e+21], "seebeck_coefficient_microvolt_per_K": {"300 K": [-484, -286, -96, null], "600 K": [-544, -346, -151, null], "900 K": [-522, -381, -185, null]}, "seebeck_coefficient_with_scattering_by_density_of_states_microvolt_per_K": {"300 K": [-476, -279, -91, null], "600 K": [-536, -338, -142, null], "900 K": [-544, -370, -173, null]}, "seebeck_coefficient_by_axis_microvolt_per_K": {"best conducting": {"300 K": [-485, -286, -96, null], "600 K": [-545, -347, -151, null], "900 K": [-536, -382, -186, null]}, "second": {"300 K": [-484, -286, -96, null], "600 K": [-544, -346, -150, null], "900 K": [-539, -380, -184, null]}, "third": {"300 K": [-407, -210, -39, null], "600 K": [-232, -280, -98, null], "900 K": [872, 768, -116, null]}}, "conductivity_over_relaxation_time_1e18_per_ohm_m_s": {"300 K": [0.067, 0.66, 6.4, null], "600 K": [0.064, 0.63, 6.2, null], "900 K": [0.07, 0.61, 5.9, null]}, "conductivity_over_relaxation_time_by_axis_1e18_per_ohm_m_s": {"best conducting": {"300 K": [0.1, 1.0, 9.8, null], "600 K": [0.097, 0.96, 9.4, null], "900 K": [0.11, 0.93, 9.0, null]}, "second": {"300 K": [0.099, 0.98, 9.5, null], "600 K": [0.094, 0.94, 9.1, null], "900 K": [0.1, 0.89, 8.7, null]}, "third": {"300 K": [1.8e-05, 0.00017, 0.00075, null], "600 K": [1.1e-05, 9.3e-05, 0.00062, null], "900 K": [0.0023, 0.00032, 0.00056, null]}}, "undoped_seebeck_coefficient_microvolt_per_K": {"600 K": -387, "900 K": -295}, "undoped_seebeck_coefficient_with_scattering_by_density_of_states_microvolt_per_K": {"600 K": -606, "900 K": -517}, "undoped_seebeck_coefficient_by_axis_microvolt_per_K": {"best conducting": {"600 K": -480, "900 K": -379}, "second": {"600 K": -564, "900 K": -392}, "third": {"600 K": 932, "900 K": 721}}, "undoped_conductivity_over_relaxation_time_1e18_per_ohm_m_s": {"600 K": 0.00073, "900 K": 0.029}, "undoped_conductivity_over_relaxation_time_by_axis_1e18_per_ohm_m_s": {"best conducting": {"600 K": 0.001, "900 K": 0.041}, "second": {"600 K": 0.00098, "900 K": 0.039}, "third": {"600 K": 0.0002, "900 K": 0.0071}}, "undoped_carriers_of_each_sign_per_cm3": {"600 K": 8200000000000000.0, "900 K": 3.5e+17}, "fermi_level_above_the_conduction_band_bottom_eV": {"300 K": [-0.09, -0.03, 0.07, null], "600 K": [-0.22, -0.1, 0.05, null], "900 K": [-0.36, -0.19, 0.02, null]}, "conductivity_mass_in_electron_masses": {"300 K": [0.42, 0.42, 0.44, null], "600 K": [0.44, 0.44, 0.46, null], "900 K": [0.46, 0.47, 0.48, null]}, "seebeck_mass_in_electron_masses": {"300 K": [0.93, 0.91, 0.74, null], "600 K": [0.74, 0.74, 0.66, null], "900 K": [0.65, 0.65, 0.6, null]}, "highest_power_factor_over_relaxation_time_1e10_W_per_m_K2_s": {"300 K": 7.4, "600 K": 14, "900 K": 20}, "doping_at_that_power_factor_per_cm3": {"300 K": 4e+19, "600 K": 8e+19, "900 K": 1e+20}, "seebeck_coefficient_at_that_power_factor_microvolt_per_K": {"300 K": -169, "600 K": -170, "900 K": -172}, "gap_of_these_bands_eV": 0.95}, "ground_state": {"method": "r²SCAN", "program": "dft", "energy_above_hull_meV_per_atom": 95, "magnetic_order": "none"}, "notes_on_the_results": {"notes": ["The bands are r²SCAN's, corrected by a fit to HSE06's own levels at 42 k-points. Near the edges the fit misses a point that is left out of it by about 2 meV, on average.", "The bands have a gap of 0.95 eV, against a gap of 0.41 eV in r²SCAN with spin–orbit coupling. HSE06 was made self-consistent on a thin k-mesh, which can widen a narrow gap by about 0.05 eV.", "Within 0.3 eV of their bottom, the conduction bands have minima at the zone-boundary point k = (1, 0, 0) (one valley). Here k is in the reciprocal axes of the conventional cell. Valleys with a barrier of under 15 meV between them count as one.", "The undoped crystal's own electrons and holes change the coefficient by 10 μV/K or more up to 10¹⁸ per cm³ at 900 K, and the second set's often at heavier doping and lower temperature too. Those values hang on the gap, and on giving electrons and holes the same relaxation time.", "The undoped values hang on the gap, and the coefficient above all on the assumption that electrons and holes have the same relaxation time. At 600 K they hold only for a perfect crystal, since a real one's defects can outnumber so few carriers. At 300 K the gap is too wide for the sums to give them.", "A null Seebeck coefficient at one doping is where the Fermi level would lie over 0.5 eV beyond the gap, which wasn't calculated.", "The values without an axis are for grains of all orientations side by side. In so low a symmetry the axes are the conductivity's principal ones, which are found anew at each doping and temperature. It can conduct under 5% as well along the third as it does at best, so the coefficient there is of little use, and a few carriers of the other sign can set it.", "The remaining notes are on the crystal's structure and ground state.", "In r²SCAN, a gap as narrow as this crystal's is often half the real one, or less."]}, "run_times": {"this_property": ["r²SCAN+SOC single point with band energies, 4 runs (10 atoms, 96 k-points): from 13 s (bands at 12 k-points) to 31 s (bands at 129 k-points) on 16 vCPUs (AMD EPYC), summing to 84 s.", "Gaussian-process model of a hybrid's correction to the bands, 3 runs: 1 to 2 s each on 4 vCPUs (AMD EPYC), summing to 4 s.", "HSE06+SOC single point with band energies, 2 runs (10 atoms, 30 k-points, light settings): 76 s (bands at 12 k-points) and 92 s (bands at 18 k-points) on 16 vCPUs (AMD EPYC).", "BoltzTraP2, band interpolation and Boltzmann transport (10 atoms, 6 bands, 266 irreducible k-points): 4 s on 4 vCPUs (AMD EPYC).", "BoltzTraP2, band interpolation and search for valleys (10 atoms, 6 bands, 266 irreducible k-points): 3 s on 4 vCPUs (AMD EPYC).", "Together these used 68 vCPU-minutes."]}}